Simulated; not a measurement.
{"formula": "LaMg3Rh", "space_group": "P2_1/m", "property": "optical response and colour of a metal", "method": {"name": "r²SCAN", "program": "dft", "known_error": "In our tests on 21 metals, its reflectance near 633 nm missed the measured one by 4 percentage points in the median, but by 19 to 28 in copper, TiN and AuAl₂, and in an earlier test by 38 in VN."}, "notes": ["The spectrum is that of independent particles, without local fields or spin–orbit coupling. The free electrons' damping isn't calculated, but taken as 0.1 eV. The transitions between bands are smeared by 0.1 eV, and their lifetimes, which would smooth peaks and dips, are left out.", "A reflectance is a flat surface's at normal incidence, and the colour is that of its mirror reflection in daylight. They and ε are means over polarisations. The film is free-standing and has that mean ε, and the sunlight is AM1.5G. The sphere is far smaller than the wavelength, and a value for a range is a mean over photon energy.", "r²SCAN misplaces the f levels of La, so the transitions from or to them are unreliable.", "The lowest plasmon is taken as the first energy at which ε₁ rises through zero with an ε₂ under 2, or under 5 if that zero is sharp. The strongest peak of energy loss can lie far higher. Over 8 eV ε₁ often grazes zero, so the plasmon can be many eV wide, and another zero could have counted. Its energy hasn't been tested against measurement."], "structure": {"cell": {"a": 5.503, "b": 6.034, "c": 7.374, "beta": 107.66}, "sites": [["La", "2e", 0.0893, 0.25, 0.4037], ["Mg", "2e", 0.0336, 0.25, 0.8868], ["Mg", "4f", 0.4801, 0.5036, 0.2028], ["Rh", "2e", 0.6733, 0.25, 0.5218]], "relaxed_in": "r²SCAN", "starting_structure": "a calculated one from the Alexandria database"}, "values": {"unscreened_plasma_energy_of_free_electrons_eV": 2.9, "least_unscreened_plasma_energy_over_polarisations_eV": 2.64, "polarisation_of_plasmon_and_onset": "in the direction in which the crystal conducts best", "lowest_plasmon_eV": 11.48, "interband_onset_eV": null, "reflectance_percent": {"450 nm": 56, "550 nm": 61, "633 nm": 63, "650 nm": 63}, "permittivity_at_633_nm": {"ε1": -8.5, "ε2": 18}, "interband_ε2": {"0.5 eV": 83, "0.75 eV": 65, "1 eV": 55, "1.25 eV": 38, "1.5 eV": 25, "2 eV": 17, "3 eV": 10, "5 eV": 4.5}, "plasmonic_quality_−ε1/ε2_at_633_nm": 0.48, "colour_CIELAB": {"L*": 82, "a*": 0, "b*": 4, "C*": 4}, "sunlight_absorbed_by_an_opaque_piece_percent": 35, "daylight_through_a_10_nm_film_percent": 27, "width_of_hyperbolic_range_eV": 0.0, "absorption_of_a_small_sphere_in_water_um2_per_um3": {"400 to 700 nm": 20, "700 to 1350 nm": 4.4}, "mean_interband_ε2_from_800_to_2500_nm": 52}, "ground_state": {"method": "r²SCAN", "program": "dft", "energy_above_hull_meV_per_atom": 24, "magnetic_order": "none"}, "notes_on_the_results": {"notes": ["The free electrons' plasma energy is 2.90 eV (3.3 at 33° from c, 2.7 at 50° from a and 2.6 along b). The plasmon is given for light polarised in the direction in which the crystal conducts best. With the transitions between bands, the lowest plasmon lies at 11.48 eV, where that polarisation's ε₁ rises through zero and ε₂, with the free electrons' part, is 0.58.", "For light polarised in the direction in which the crystal conducts best, the ε₂ of the transitions between bands is already over 1 at 0.3 eV, the lowest energy that is looked at, so no onset is given. A clear window, in which it stays under 1 just above the plasmon, is looked for only where the plasmon lies under 5 eV.", "At 633 nm, depending on the polarisation, the reflectance runs from 59 to 65%, a contrast of 7 points by the unrounded values.", "The absorption of a small sphere of it in water has no strong, clear peak between 0.5 and 5 eV, but rises to 117 μm² per μm³ by 5 eV. The sphere's plasmon needs ε₁ near −3.5 and a small ε₂.", "From 0.3 eV, the lowest energy that is looked at, to 1.02 eV, ε₁ is negative for one polarisation and positive for another. But to count as hyperbolic it has to be larger in size than ε₂ in both, and no such range is 0.05 eV wide. Within that stretch it comes nearest at 0.64 eV, where ε is −25 + 90i nearly perpendicular to the ab plane and 14 + 66i along b."]}, "run_times": {"this_property": ["r²SCAN single point with independent-particle optics (10 atoms, 240 k-points, 120-point k-mesh for the optics, 159 bands, k·p interpolation between the k-points): 1.9 min on 4 vCPUs (AMD EPYC)."]}}